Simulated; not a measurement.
{"formula": "Rb4Mg3H10", "space_group": "Cmce", "property": "Seebeck coefficient against doping and temperature", "of": {"carriers": "holes"}, "method": {"name": "Boltzmann equation at a constant relaxation time, on HSE06's bands with spin–orbit coupling, as our own script fitted them to its levels and r²SCAN's", "program": "The DFT code and BoltzTraP2 26.3.1", "known_error": "In our only tests with gaps over 1 eV in r²SCAN, on three oxides and TiCoSb, whose gaps reach 2.2 eV, it fell short of all 14 measured coefficients, typically by a third. Our checks add no k-points between the lines that a note describes, so a value can occasionally be off by several times what they show, above all where many bands cross near an edge, as in a supercell."}, "notes": ["Each mass is that of one parabolic band with as many holes and the same conductivity or Seebeck coefficient.", "While one sign of carrier conducts, the coefficient depends on how the relaxation time changes with energy, and not on its length. The second set of values has scattering in proportion to the density of states, which in doped crystals missed measurements by more, nearly always falling short, and sometimes had the wrong sign.", "The highest power factor is sought among the dopings of 10¹⁷ to 10²¹ per cm³ that give the coefficient the carriers' own sign, and leave the Fermi level within 0.5 eV of the gap.", "Doping only moves the Fermi level in the static crystal's bands, which is crude at 10²¹ per cm³. Phonon drag and polarons are left out, and whether the crystal can be so doped or so heated isn't calculated.", "The remaining notes are on the crystal's structure and ground state.", "The gap in r²SCAN is typically 20 to 30% too narrow, by our tests."], "caution": "Some of these results are doubtful; see the notes after them.", "values": {"net_doping_per_cm3": [1e+18, 1e+19, 1e+20, 1e+21], "seebeck_coefficient_microvolt_per_K": {"300 K": [617, 419, 228, null], "600 K": [718, 519, 323, 142], "900 K": [766, 567, 370, 178]}, "seebeck_coefficient_with_scattering_by_density_of_states_microvolt_per_K": {"300 K": [562, 364, 173, null], "600 K": [655, 456, 260, 85], "900 K": [718, 519, 323, 142]}, "seebeck_coefficient_by_axis_microvolt_per_K": {"a": {"300 K": [611, 413, 220, 66], "600 K": [696, 498, 301, 115], "900 K": [741, 543, 345, 152]}, "b": {"300 K": [691, 496, 332, 187], "600 K": [814, 615, 417, 213], "900 K": [827, 628, 429, 225]}, "c": {"300 K": [618, 421, 230, null], "600 K": [722, 524, 328, null], "900 K": [771, 573, 375, null]}}, "conductivity_over_relaxation_time_1e18_per_ohm_m_s": {"300 K": [0.016, 0.15, 1.5, 10], "600 K": [0.0098, 0.098, 0.95, 7.6], "900 K": [0.0072, 0.072, 0.71, 6.1]}, "conductivity_over_relaxation_time_by_axis_1e18_per_ohm_m_s": {"a": {"300 K": [0.019, 0.19, 1.8, 11], "600 K": [0.011, 0.11, 1.0, 7.5], "900 K": [0.0072, 0.071, 0.7, 5.6]}, "b": {"300 K": [0.0011, 0.011, 0.11, 1.8], "600 K": [0.0016, 0.016, 0.16, 1.8], "900 K": [0.0017, 0.017, 0.17, 1.7]}, "c": {"300 K": [0.026, 0.26, 2.5, null], "600 K": [0.017, 0.17, 1.7, null], "900 K": [0.013, 0.13, 1.3, null]}}, "fermi_level_below_the_valence_band_top_eV": {"300 K": [-0.12, -0.06, 0.0, 0.1], "600 K": [-0.32, -0.2, -0.08, 0.06], "900 K": [-0.53, -0.35, -0.17, 0.02]}, "conductivity_mass_in_electron_masses": {"300 K": [1.8, 1.8, 1.9, 2.8], "600 K": [2.9, 2.9, 3.0, 3.7], "900 K": [3.9, 3.9, 4.0, 4.6]}, "seebeck_mass_in_electron_masses": {"300 K": [2.6, 2.6, 2.6, null], "600 K": [2.8, 2.8, 2.8, 2.8], "900 K": [2.7, 2.7, 2.7, 2.6]}, "highest_power_factor_over_relaxation_time_1e10_W_per_m_K2_s": {"300 K": null, "600 K": 16, "900 K": 20}, "doping_at_that_power_factor_per_cm3": {"300 K": null, "600 K": 6e+20, "900 K": 9e+20}, "seebeck_coefficient_at_that_power_factor_microvolt_per_K": {"300 K": null, "600 K": 179, "900 K": 184}, "gap_of_these_bands_eV": 4.47}, "structure": {"cell": {"a": 6.004, "b": 14.091, "c": 13.393}, "sites": [["Rb", "8f", 0, 0.04, 0.3611], ["Rb", "8f", 0, 0.243, 0.1042], ["Mg", "4a", 0, 0, 0], ["Mg", "8f", 0, 0.1239, 0.844], ["H", "8e", 0.25, 0.3856, 0.25], ["H", "8f", 0, 0.0252, 0.1447], ["H", "8f", 0, 0.2426, 0.3554], ["H", "16g", 0.2135, 0.0988, 0.9616]], "relaxed_in": "r²SCAN", "starting_structure": "a calculated one from the Materials Project"}, "ground_state": {"method": "r²SCAN", "program": "dft", "energy_above_hull_meV_per_atom": 0, "magnetic_order": "none"}, "notes_on_the_results": {"notes": ["The bands are r²SCAN's, corrected by a fit to HSE06's own levels at 36 k-points. Near the edges the fit misses a point that is left out of it by about 7 meV, on average.", "The bands have a gap of 4.47 eV, against a gap of 3.97 eV in r²SCAN with spin–orbit coupling.", "The sums count the calculated bands' states within 1.2 eV of the band edges, with BoltzTraP2's limit on the Fermi function's argument (fd._FD_XMAX) set to 60. For the second set, our script finds the mean squared velocity at each energy in bins of 0.005 meV, on up to eight randomly shifted k-meshes.", "BoltzTraP2 interpolated the bands from 585 k-points that symmetry leaves distinct, and misses further points near the edges by about 1 meV. The crystal's lattice planes lie up to 13.4 Å apart, so each k-point near a band edge was put on a line of 16 across the zone, at right angles to those planes. As a check, the sums were repeated with lines of half as many, and with a Fourier series that is smoother from one line to the next, each time with other random shifts. That changes the given tables of Seebeck coefficients and conductivities by 5% or less, with a coefficient's size taken as at least 86 μV/K and at most 500. Any that it changes by over 5%, or doesn't give, is null, as is an axis's coefficient wherever its conductivity is. So is any mass or power factor that rests on one, or itself changes by over 10%, or whose best doping isn't settled.", "The values without an axis are for grains of all orientations side by side. It can conduct under 5% as well along b as it does at best, so the coefficient there is of little use."]}, "run_times": {"this_property": ["r²SCAN+SOC single point with band energies, 6 runs (34 atoms, 16 k-points): from 16 s (bands at 6 k-points) to 67 s (bands at 63 k-points) on 16 vCPUs (AMD EPYC), summing to 3.9 min.", "Gaussian-process model of a hybrid's correction to the bands, 3 runs: 2 s each on 4 vCPUs (AMD EPYC), summing to 6 s.", "HSE06+SOC single point with band energies, 4 runs (34 atoms, 12 k-points, light settings): from 74 s (bands at 6 k-points) to 4.8 min (bands at 9 k-points) on 32 vCPUs, summing to 8.9 min.", "r²SCAN+SOC single point with band energies, 5 runs (34 atoms, 16 k-points, bands at 90 k-points): 67 s to 2.7 min each on 16 vCPUs (Intel Xeon), summing to 8.3 min.", "BoltzTraP2, band interpolation and Boltzmann transport, 3 runs (34 atoms, 14 bands): from 12 s (316 irreducible k-points) to 24 s (585 irreducible k-points) on 4 vCPUs (AMD EPYC), summing to 50 s.", "Together these used 8.0 vCPU-hours."]}}